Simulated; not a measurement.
{"subject": "Diffusion of one Pb adatom on bare TaC(100)", "series": ["Adatoms on bare TaC(100), in which the adatom changes", "Pb adatoms on bare faces of compounds and semiconductors, in which the substrate changes"], "substrate": "The cell has Ta₃₆C₃₆ and one adatom, in 9.45 × 9.45 Å at 90°, and is 22.2 Å high. The slab was cut from the bulk crystal, with 4 atomic layers. The lowest 2 are held at the bulk's places. Its lattice constants are r²SCAN+rVV10's. The clean slab was relaxed in each semilocal method, also from one random shake, which found nothing lower by over 0.02 eV.", "method": {"r²SCAN+rVV10": "Plane-wave PAW in the DFT code, with a cutoff of 450 eV (the middle of a smooth one), 4 × 4 k-points shifted off Γ, Gaussian smearing of 0.15 eV extrapolated to zero, and a dipole correction. Sites and saddles were run without spin, unless a test of each found a lower magnetic state. Each site and saddle is converged to 0.03 eV/Å on DFT's own forces, and each saddle's DFT curvature along its path is negative or nearly zero, unless a doubt says otherwise. Forces had an SCF tolerance of 1e-6 eV an atom, which is looser than the default. Each energy had the default, and the program's search for lower electronic states.", "rev-vdW-DF2": "Converged in the same way in the same cell, with a cutoff of 420 eV. Its points began at r²SCAN+rVV10's, and it had no search of its own for other sites or paths.", "RPBE": "Converged in the same way in the same cell, with a cutoff of 420 eV. Its points began at r²SCAN+rVV10's, and it had no search of its own for other sites or paths.", "search": "The learned potential PET-MAD-S v1.6.0 and then PET-OMAD-S v1.0.0, corrected to this case's 13 r²SCAN+rVV10 points, proposed the structures. From 6 unlike places it found 2 sites and traced 2 paths between sites. Exchange with the surface's atoms isn't covered. Every energy here is DFT's, but which sites a saddle joins, and the stability of each point in other directions, rest on that corrected potential.", "left_out": "The energies have no zero-point or thermal part, and no spin–orbit coupling. The cell is neutral, and the surface has no defects but those named."}, "known_errors": ["Against 87 measured barriers on flat faces, mostly of metals, r²SCAN+rVV10's median error is 26% (0.08 eV), more often too high than too low, which misses our mark of 20%. Between cases that share an adatom or a substrate and differ by over 0.1 eV, it has the right order in 169 of 186 pairs, with a mean error of 47% of the mean difference. The measurements have errors too, and those of different laboratories sometimes differ severalfold. Only 9 of them aren't on metals (Ge(001), Si(001), TiO2(110), graphene), and there the median error is 31% (0.09 eV), or 26% in PBEsol.", "Against 26 measured adsorption energies of metal atoms, nearly all on metals, r²SCAN+rVV10's median error is 26% (0.53 eV; always guessing the measured median gives 15%), and it binds too strongly in 21. That misses our mark of 10%.", "A harder search from other starts, begun on another potential, was made for 19 random cases of this sort (4 slower ones, on the less symmetric faces above all, had not ended, and may do worse). It changed 1 of 18 barriers by over 0.03 eV (+0.12 eV), and 3 more had a value in only one of the searches. Rearranged structures are only met by chance, and it met one over 0.1 eV below the usual search's lowest in 4 of those cases. In one its lowest site was 0.1 eV (3%) lower.", "Thicker or wider slabs of this sort weren't tried with an adatom."], "meanings": "An adsorption energy is from the clean slab and the free atom, and is negative where the atom binds. A barrier for hopping is the highest saddle on the lowest route that was found from the adatom's lowest site to a copy of it, less that site's energy. A structure counts as rearranged, and not as a site, if an atom of the slab has left its place, or if the adatom lies over 2 Å below where it would touch the slab from above (by covalent radii).", "energies_eV": {"barrier for hopping, in the easiest direction": {"r²SCAN+rVV10": 0.475, "rev-vdW-DF2": 0.472, "RPBE": 0.431}, "adsorption energy": {"r²SCAN+rVV10": -3.156, "rev-vdW-DF2": -3.182, "RPBE": -2.434}}, "agreement_between_methods": ["The barrier for hopping spans 0.044 eV among these 3 methods, or 10% of their mean size.", "The adsorption energy spans 0.748 eV among these 3 methods, or 26% of their mean size.", "They agree on the sign of each energy that more than one of them gives."], "rates_per_second": {"about": "At 25, 100, 250 and 400 °C, for crossing one copy of that saddle from the site that its barrier counts from, by transition-state theory with no tunnelling or recrossing. Every method takes r²SCAN+rVV10's prefactors, which treat the adatom alone, on a held slab, as a quantum harmonic oscillator. The prefactors haven't been checked against measurements, and an error of 0.1 eV in a barrier changes a rate 49-fold at 25 °C and 5.6-fold at 400 °C.", "hopping, in the easiest direction": {"prefactor": "8.0e11, 8.0e11, 8.0e11, 8.0e11 (from vibrations of 1.2, 1.2 and 3.5 THz at the site, and 2.2 and 3.2 THz across the saddle)", "r²SCAN+rVV10": "7.5e3, 3.1e5, 2.1e7, 2.2e8", "rev-vdW-DF2": "8.4e3, 3.4e5, 2.3e7, 2.3e8", "RPBE": "4.1e4, 1.2e6, 5.6e7, 4.7e8", "fastest_over_slowest": "5.5, 3.9, 2.7, 2.1"}}, "routes_in_r²SCAN+rVV10": {"barrier for hopping, in the easiest direction": "Routes of this height span the whole plane. On the corrected potential one of them has 1 move, of 3.1 Å, and advances by (3.1, 0.0) Å."}, "sites_and_saddles_in_r²SCAN+rVV10": {"lowest site": {"nearest_neighbours_A": "1 C at 2.32, 4 Ta at 3.26", "height_over_the_clean_slab's_outermost_atom_A": 2.22, "most_displaced_atom_of_the_slab": "C, by 0.10 Å", "adatom's_Bader_charge_e": 0.02, "adatom's_Hirshfeld_moment_muB": 0.0, "change_in_the_work_function_eV": 0.28, "atoms_around_the_adatom_A": "Pb 0.00 0.00 0.00; C 0.00 0.00 -2.32; Ta 1.60 -1.60 -2.35; Ta 1.60 1.60 -2.35; Ta -1.60 -1.60 -2.35; Ta -1.60 1.60 -2.35; C 0.00 -3.17 -2.23; C 3.17 0.00 -2.23; C 0.00 3.17 -2.23; C -3.17 0.00 -2.23"}, "saddle of the hop": {"energy_over_the_lowest_site_eV": 0.475, "nearest_neighbours_A": "2 C at 2.70, 2 Ta at 2.91", "height_over_the_clean_slab's_outermost_atom_A": 2.24, "most_displaced_atom_of_the_slab": "Ta, by 0.10 Å", "adatom's_Bader_charge_e": 0.16, "adatom's_Hirshfeld_moment_muB": 0.0, "change_in_the_work_function_eV": 0.01, "adatom's_rough_share_of_the_motion_along_the_path": 0.98, "atoms_around_the_adatom_A": "Pb 0.00 0.00 0.00; C 0.00 1.59 -2.18; C 0.00 -1.59 -2.18; Ta -1.67 0.00 -2.38; Ta 1.67 0.00 -2.38; C -3.16 1.58 -2.24; C -3.16 -1.58 -2.24; C 3.16 -1.58 -2.24; C 3.16 1.58 -2.24"}}, "clean_surface": {"work_function_eV": {"r²SCAN+rVV10": 3.59, "rev-vdW-DF2": 3.88, "RPBE": 3.41}, "top_layer's_d_band_centre_from_the_Fermi_level_eV": {"r²SCAN+rVV10": {"Ta": 0.7}}}, "free_atom": {"moment_muB": {"r²SCAN+rVV10": 2.0, "rev-vdW-DF2": 2.0, "RPBE": 2.0}, "has_fractional_occupations_in": ["rev-vdW-DF2"]}, "run_times": ["r²SCAN+rVV10 relaxation of a clean slab (72 atoms): 499 s on 16 vCPUs (AMD EPYC).", "search for sites and paths on the learned potential PET-MAD-S v1.6.0 (73 atoms): 80 s on 8 vCPUs (AMD EPYC).", "r²SCAN+rVV10 single points that steer the search in the DFT code (73 atoms): 21 s on one H100.", "search for sites and paths on the learned potential PET-OMAD-S v1.0.0, corrected to the DFT points so far, 2 runs (73 atoms): 62 to 114 s each on 8 vCPUs (AMD EPYC, Intel Xeon).", "r²SCAN+rVV10 points that settle a minimum, and its search for lower states, in the DFT code (73 atoms): 41 s on one H100.", "r²SCAN+rVV10 points that settle a saddle, and its search for lower states, in the DFT code (73 atoms): 96 s on one H100.", "r²SCAN+rVV10 single point of a clean slab, with the search for lower states, in the DFT code (72 atoms): 606 s on 16 vCPUs (Intel Xeon).", "r²SCAN+rVV10 states of a free atom in the DFT code (1 atoms): 122 s on 8 vCPUs (AMD EPYC).", "r²SCAN+rVV10 single points for the adatom's vibrations in the DFT code, 2 runs (73 atoms): 26 s each on one H100.", "rev-vdW-DF2 relaxation of a clean slab, 2 runs (72 atoms): 44 to 298 s each on 16 vCPUs (AMD EPYC).", "rev-vdW-DF2 single point of a clean slab, with the search for lower states, in the DFT code (72 atoms): 289 s on 16 vCPUs (AMD EPYC).", "rev-vdW-DF2 states of a free atom in the DFT code (1 atoms): 44 s on 8 vCPUs (AMD EPYC).", "rev-vdW-DF2 points that settle a minimum, and its search for lower states, in the DFT code (73 atoms): 31 s on one H100.", "rev-vdW-DF2 points that settle a saddle, and its search for lower states, in the DFT code (73 atoms): 39 s on one H100.", "RPBE relaxation of a clean slab, 2 runs (72 atoms): 25 to 300 s each on 16 vCPUs (AMD EPYC).", "RPBE single point of a clean slab, with the search for lower states, in the DFT code (72 atoms): 260 s on 16 vCPUs (AMD EPYC).", "RPBE states of a free atom in the DFT code (1 atoms): 34 s on 8 vCPUs (AMD EPYC).", "RPBE points that settle a minimum, and its search for lower states, in the DFT code (73 atoms): 57 s on one H100.", "RPBE points that settle a saddle, and its search for lower states, in the DFT code (73 atoms): 76 s on one H100."]}